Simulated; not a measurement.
{"material": "amorphous SiO₂/largely crystalline HfO₂ with an oxide layer of 50% Ag and 50% Sn", "family": "dipole layers between amorphous silica and largely crystalline hafnia", "design": {"dopant": "Ag", "codopant": "Sn", "share": 50}, "added_cations_1e14_per_cm2": {"Ag": 3.63, "Sn": 3.63}, "method": "Learned potentials made this structure. NEP89 quenched the two films, and PET-MAD relaxed them, and then, with every mass set to 25 u, melted the middle of the stack at 5000 K, held it at 3200 K for 4.5 ps, cooled it to 1400 K in 9 ps and then to 100 K, and relaxed it. r²SCAN at 500 eV (PAW, Γ point, dipole correction) then relaxed it for up to 12 steps, towards 0.12 eV/Å. Atoms tagged 0 stayed where the potentials put them, and those tagged 2 moved as one body. The undoped stacks' and crystalline oxides' values were calculated beforehand in the DFT code, with the same PAW files. A threshold shift is the vacuum step of a blank, which is the same stack with a layer of HfO₂, less this stack's.", "check_against_measurements": "This method missed its check: for six elements, differences between mean shifts were 0.32 V off, where 0.25 was allowed and predicting no change gives 0.44. That supports a large change's direction, and not its size. The other quantities are unchecked. No measured shift was compared for Ag. No measured shift was compared for Sn.", "limits": "There is no silicon channel, gate metal or fixed charge, and the layer was put at the interface by hand. The potentials have no explicit long-range electrostatics. PET-MAD's energies favour large dipoles more than r²SCAN's do, so it probably exaggerates differences between layers. The slab's free faces can set its gap. The melt's height is fixed by an assumed volume for each oxide, which the added thickness mostly repeats.", "note": "This is one small glass. Its step scatters from glass to glass by 0.6 to 1.2 V, depending on the layer, so only the mean of many is a prediction. A state's shares are as the DFT code divides it among the atoms, and another division would give other shares.", "zero_of_the_shifts": "The blank only adds HfO₂ to HfO₂, which should shift nothing, yet its vacuum step lies 0.26 ± 0.05 V from that of the stack with no layer, for an unknown cause. So the zero of these shifts is unsure by about that much, and those from the blank were mostly more negative than the measured ones.", "threshold_shift_of_all_cells_V": {"mean": -0.548, "standard_error": 0.089, "cells": 108, "mean_from_the_stack_with_no_layer": -0.274}, "r2SCAN": {"vacuum_step_hafnia_less_silica_eV": -1.348, "slab_gap_eV": 1.635, "highest_filled_state_shares": {"O": 0.39, "Si": 0.03, "Hf": 0.0, "Sn": 0.01, "Ag": 0.58}, "lowest_empty_state_shares": {"O": 0.55, "Si": 0.04, "Hf": 0.02, "Sn": 0.27, "Ag": 0.12}, "threshold_shift_V": -0.022, "largest_force_left_eV_per_angstrom": 0.111, "dopants": {"Ag": {"effective_coordination_number": 2.62, "oxygen_bond_angstrom": 2.218, "share_of_its_oxygens_on_Si": 0.56, "share_of_its_oxygens_on_Hf": 0.33}, "Sn": {"effective_coordination_number": 4.64, "oxygen_bond_angstrom": 2.013, "share_of_its_oxygens_on_Si": 0.62, "share_of_its_oxygens_on_Hf": 0.31}}, "Si_O_Si_bridges": 40, "oxygens_on_one_Si": 16, "O_O_bonds": 0}, "structure_from_the_learned_potentials": {"cell_angstrom": [10.5, 10.5, 29.0], "elements": "O O Si O O O O Si Si O O Si O O O Si O O Si Si Si O O Si O O O Si O O Si Si O O O O O Si Si O O O Si Si O O Si O O Si O O O O O O O O O Si O Si Si O O O O Si Si O O Si Hf O O O Hf Hf O O O Hf O Hf O Hf Hf O O Hf Hf O O O O Hf O O O O Hf Hf O Hf Hf O O O O O O O O O Hf Hf Hf Hf O O O O O Hf O O Hf O O O O Hf O O O Hf Hf O O O Hf O O O Sn O O Sn O Sn O Sn O Ag O Ag O O O O Ag Ag", "tags": "100010111010110001101101111100110011101101010001000101011110010100001000112212121111212222222122211212122112112211121222122111111112122211221221111111111111111111", "positions_angstrom": [[7.54, 0.622, 10.518], [0.514, 7.755, 8.064], [7.578, 5.099, 6.103], [5.448, 2.96, 7.457], [10.376, 9.222, 10.563], [6.96, 9.418, 5.885], [8.204, 7.788, 11.293], [8.762, 1.585, 9.985], [2.86, 0.404, 9.59], [1.35, 4.02, 5.518], [0.469, 1.616, 16.906], [0.034, 3.964, 6.503], [1.42, 0.999, 10.028], [3.247, 9.078, 13.575], [3.249, 5.728, 5.748], [6.077, 6.374, 8.356], [7.47, 6.648, 5.529], [9.628, 6.644, 9.502], [0.416, 0.212, 11.023], [3.808, 7.034, 6.513], [4.437, 3.477, 11.542], [8.389, 3.045, 9.629], [5.039, 7.69, 5.684], [3.614, 0.356, 16.673], [0.116, 6.578, 11.86], [8.328, 9.012, 9.066], [4.992, 2.304, 12.578], [2.328, 4.406, 13.138], [6.71, 7.757, 7.789], [0.316, 5.029, 7.694], [7.074, 9.97, 9.501], [2.696, 9.45, 12.118], [4.504, 6.445, 7.887], [2.979, 3.756, 7.59], [0.742, 4.377, 13.63], [3.518, 10.331, 10.991], [8.423, 4.883, 12.93], [4.164, 3.02, 8.414], [9.242, 8.154, 10.077], [2.884, 9.389, 16.395], [4.05, 3.232, 5.266], [1.685, 6.024, 9.853], [5.555, 2.891, 5.85], [8.224, 7.448, 16.262], [9.461, 0.794, 8.697], [3.743, 1.508, 8.822], [9.966, 0.881, 7.167], [6.036, 9.003, 10.327], [0.534, 10.145, 6.854], [2.902, 4.169, 5.998], [2.411, 9.718, 8.594], [6.288, 6.413, 9.966], [6.595, 4.036, 5.338], [2.803, 3.504, 11.866], [0.008, 2.388, 6.89], [6.634, 7.138, 16.502], [6.063, 7.299, 12.525], [2.538, 5.922, 12.561], [2.319, 8.111, 11.28], [0.559, 6.25, 8.705], [9.084, 4.483, 5.937], [6.585, 7.64, 11.035], [1.488, 8.949, 7.508], [4.55, 3.571, 9.908], [8.576, 0.774, 6.357], [6.12, 1.372, 5.675], [6.996, 5.216, 7.638], [7.029, 0.372, 6.611], [1.67, 6.654, 11.39], [2.605, 8.134, 6.622], [6.599, 0.377, 8.236], [6.583, 7.89, 6.165], [1.504, 2.409, 18.46], [2.823, 9.083, 19.859], [6.478, 5.568, 23.726], [1.559, 0.32, 21.92], [4.383, 3.906, 19.511], [2.67, 9.067, 22.202], [10.467, 1.955, 19.625], [9.336, 3.818, 21.722], [5.217, 4.783, 12.052], [9.426, 0.313, 16.42], [5.357, 4.04, 17.585], [9.129, 3.713, 19.483], [4.036, 2.07, 23.69], [1.66, 8.927, 18.207], [0.084, 0.316, 23.307], [4.089, 0.32, 21.726], [9.285, 2.069, 23.682], [2.673, 2.069, 22.211], [7.92, 5.567, 22.198], [9.283, 5.572, 23.678], [6.48, 9.063, 23.727], [2.876, 2.148, 20.06], [1.227, 2.068, 23.734], [5.335, 0.314, 23.311], [4.087, 3.817, 21.727], [1.633, 7.277, 16.935], [9.26, 0.964, 14.626], [6.806, 3.815, 21.919], [4.65, 7.247, 19.756], [5.334, 7.314, 23.305], [8.464, 5.567, 20.057], [5.334, 3.816, 23.312], [7.922, 2.066, 22.204], [8.966, 6.973, 17.614], [2.909, 5.63, 20.083], [1.557, 3.818, 21.921], [6.278, 2.08, 15.629], [3.926, 6.671, 17.96], [9.334, 7.316, 21.715], [6.806, 0.316, 21.917], [3.489, 1.39, 15.465], [5.563, 5.527, 19.891], [6.528, 2.278, 17.577], [0.082, 3.817, 23.31], [5.192, 5.827, 16.523], [2.67, 5.569, 22.204], [1.226, 5.57, 23.728], [9.338, 0.321, 21.719], [2.839, 3.941, 18.04], [4.084, 7.315, 21.72], [6.479, 2.064, 23.73], [4.329, 0.284, 19.541], [8.012, 2.043, 20.141], [0.406, 4.355, 18.635], [9.092, 0.42, 19.598], [5.386, 2.092, 19.375], [5.4, 9.104, 19.666], [5.02, 0.376, 17.473], [8.683, 8.979, 15.995], [0.081, 7.317, 23.302], [8.367, 9.044, 20.038], [1.553, 7.318, 21.91], [4.036, 9.065, 23.677], [7.92, 9.066, 22.196], [9.277, 7.308, 19.519], [8.073, 0.77, 17.804], [6.804, 7.317, 21.909], [1.228, 9.064, 23.727], [1.883, 5.759, 18.352], [9.286, 9.068, 23.672], [4.035, 5.57, 23.682], [0.764, 7.315, 19.274], [2.537, 7.856, 15.045], [3.944, 6.556, 15.193], [8.066, 3.487, 17.883], [10.024, 6.031, 13.673], [8.531, 6.55, 14.902], [4.79, 2.714, 14.537], [2.654, 0.578, 18.064], [6.546, 5.537, 13.272], [0.702, 7.555, 14.343], [8.777, 4.834, 10.61], [9.775, 1.311, 11.299], [0.978, 2.554, 15.016], [5.865, 4.644, 14.883], [10.413, 9.854, 18.263], [1.295, 10.328, 12.357], [3.156, 3.902, 14.435], [10.036, 9.502, 13.811], [8.811, 2.698, 13.476]]}, "structure_after_r2SCAN": {"cell_angstrom": [10.5, 10.5, 29.0], "elements": "O O Si O O O O Si Si O O Si O O O Si O O Si Si Si O O Si O O O Si O O Si Si O O O O O Si Si O O O Si Si O O Si O O Si O O O O O O O O O Si O Si Si O O O O Si Si O O Si Hf O O O Hf Hf O O O Hf O Hf O Hf Hf O O Hf Hf O O O O Hf O O O O Hf Hf O Hf Hf O O O O O O O O O Hf Hf Hf Hf O O O O O Hf O O Hf O O O O Hf O O O Hf Hf O O O Hf O O O Sn O O Sn O Sn O Sn O Ag O Ag O O O O Ag Ag", "tags": "100010111010110001101101111100110011101101010001000101011110010100001000112212121111212222222122211212122112112211121222122111111112122211221221111111111111111111", "positions_angstrom": [[7.58, 0.492, 10.551], [0.514, 7.755, 8.064], [7.578, 5.099, 6.103], [5.448, 2.96, 7.457], [10.34, 9.264, 10.548], [6.96, 9.418, 5.885], [8.193, 7.807, 11.286], [8.713, 1.537, 9.989], [2.854, 0.417, 9.579], [1.35, 4.02, 5.518], [0.251, 1.634, 16.601], [0.034, 3.964, 6.503], [1.412, 1.022, 9.99], [3.21, 9.061, 13.494], [3.249, 5.728, 5.748], [6.077, 6.374, 8.356], [7.47, 6.648, 5.529], [9.615, 6.655, 9.466], [0.407, 0.252, 10.993], [3.808, 7.034, 6.513], [4.45, 3.555, 11.483], [8.133, 2.94, 9.682], [5.039, 7.69, 5.684], [3.429, 0.372, 16.443], [0.125, 6.685, 11.725], [8.33, 8.981, 9.022], [4.948, 2.32, 12.458], [2.334, 4.497, 13.078], [6.71, 7.757, 7.789], [0.316, 5.029, 7.694], [7.07, 9.926, 9.471], [2.671, 9.489, 12.056], [4.504, 6.445, 7.887], [2.979, 3.756, 7.59], [0.733, 4.502, 13.541], [3.525, 10.379, 10.975], [8.4, 4.886, 12.696], [4.164, 3.02, 8.414], [9.238, 8.162, 10.07], [2.679, 9.409, 16.197], [4.05, 3.232, 5.266], [1.715, 6.026, 9.81], [5.555, 2.891, 5.85], [7.976, 7.482, 16.001], [9.461, 0.794, 8.697], [3.743, 1.508, 8.822], [9.966, 0.881, 7.167], [6.005, 8.974, 10.267], [0.534, 10.145, 6.854], [2.902, 4.169, 5.998], [2.411, 9.718, 8.594], [6.301, 6.408, 9.96], [6.595, 4.036, 5.338], [2.812, 3.629, 11.791], [0.008, 2.388, 6.89], [6.394, 7.188, 16.255], [6.044, 7.346, 12.51], [2.525, 6.026, 12.521], [2.315, 8.177, 11.162], [0.559, 6.25, 8.705], [9.084, 4.483, 5.937], [6.563, 7.647, 11.022], [1.488, 8.949, 7.508], [4.566, 3.632, 9.859], [8.576, 0.774, 6.357], [6.12, 1.372, 5.675], [6.996, 5.216, 7.638], [7.029, 0.372, 6.611], [1.687, 6.719, 11.313], [2.605, 8.134, 6.622], [6.599, 0.377, 8.236], [6.583, 7.89, 6.165], [1.28, 2.458, 18.181], [2.574, 9.153, 19.611], [6.212, 5.635, 23.46], [1.293, 0.387, 21.654], [4.126, 3.956, 19.266], [2.404, 9.134, 21.936], [10.236, 2.007, 19.344], [9.07, 3.885, 21.456], [5.275, 4.818, 12.015], [9.172, 0.328, 16.122], [5.139, 4.059, 17.398], [8.923, 3.787, 19.23], [3.77, 2.137, 23.425], [1.422, 8.984, 17.958], [-0.182, 0.383, 23.042], [3.823, 0.387, 21.46], [9.019, 2.136, 23.416], [2.407, 2.136, 21.945], [7.654, 5.634, 21.933], [9.017, 5.639, 23.412], [6.214, 9.13, 23.461], [2.599, 2.224, 19.797], [0.961, 2.135, 23.468], [5.069, 0.381, 23.045], [3.821, 3.884, 21.461], [1.404, 7.321, 16.696], [9.006, 0.943, 14.326], [6.54, 3.882, 21.654], [4.404, 7.295, 19.512], [5.068, 7.381, 23.039], [8.236, 5.638, 19.788], [5.068, 3.882, 23.046], [7.656, 2.133, 21.938], [8.747, 7.012, 17.335], [2.655, 5.687, 19.828], [1.291, 3.884, 21.655], [6.164, 2.087, 15.497], [3.69, 6.699, 17.731], [9.068, 7.383, 21.449], [6.54, 0.383, 21.651], [3.372, 1.378, 15.219], [5.318, 5.584, 19.662], [6.351, 2.337, 17.439], [-0.184, 3.884, 23.044], [4.98, 5.834, 16.317], [2.404, 5.636, 21.939], [0.96, 5.637, 23.462], [9.072, 0.388, 21.454], [2.609, 3.993, 17.772], [3.818, 7.382, 21.455], [6.213, 2.131, 23.465], [4.094, 0.321, 19.3], [7.762, 2.106, 19.85], [0.178, 4.397, 18.357], [8.862, 0.483, 19.322], [5.128, 2.136, 19.181], [5.164, 9.149, 19.452], [4.813, 0.372, 17.281], [8.434, 9.0, 15.701], [-0.185, 7.384, 23.036], [8.135, 9.107, 19.772], [1.287, 7.385, 21.644], [3.77, 9.132, 23.411], [7.654, 9.133, 21.931], [9.04, 7.377, 19.247], [7.866, 0.818, 17.536], [6.538, 7.384, 21.643], [0.962, 9.131, 23.461], [1.647, 5.805, 18.093], [9.02, 9.135, 23.406], [3.769, 5.637, 23.416], [0.523, 7.372, 19.022], [2.35, 7.865, 14.864], [3.722, 6.533, 15.012], [7.882, 3.573, 17.624], [9.909, 6.082, 13.454], [8.275, 6.582, 14.614], [4.695, 2.712, 14.399], [2.434, 0.641, 17.803], [6.588, 5.601, 13.258], [0.48, 7.626, 14.2], [8.648, 4.846, 10.221], [9.778, 1.365, 11.263], [0.443, 2.948, 14.986], [5.803, 4.664, 14.787], [10.178, 9.906, 17.988], [1.278, 10.358, 12.32], [3.129, 3.96, 14.369], [9.671, 9.46, 13.438], [8.604, 2.741, 13.301]]}, "run_times": ["melt and quench of 2 cells with the learned potential PET-MAD, 64 runs (162 atoms): 2,588 to 4,811 s each on 4 vCPUs (AMD EPYC, Intel Xeon).", "r²SCAN relaxation, 127 runs (162 atoms): 123 to 1,212 s each on 16 vCPUs (AMD EPYC, Intel Xeon).", "HSE06 single point, 3 runs (162 atoms): 427 to 565 s each on 16 vCPUs (AMD EPYC)."]}